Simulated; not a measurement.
{"reaction": "SeCl(hmds) → SeCl + hmds", "what": "Loss of hmds from (bis(trimethylsilyl)amido)chloroselenium as a radical, in the gas", "ligands": {"hmds": "bis(trimethylsilyl)amido"}, "about": "Each species is calculated as one uncharged molecule in vacuum, in its lowest form found, whatever its form in a real solid, liquid or vapour. Molecules are chosen to fill series, and some have never been made.", "series": ["Loss of hmds from MCl(hmds) as a radical, in the gas", "Loss of X from SeClX as a radical, in the gas", "Loss of hmds from Se(hmds)Z as a radical, in the gas"], "method": {"program": "The DFT code, in Gaussian basis sets, with all electrons and scalar relativity (X2C).", "structures": "Shapes, conformers and spins were searched with the learned potential OrbMol-v2. The lowest few of each spin were then relaxed in PBE0-D3(BJ), which also gave the harmonic vibrations. That used x2c-TZVPPall on C and H, and the energies' basis on other atoms.", "energies": "Single points on those structures, each with a search for lower electronic states, in x2c-TZVPPall (quadruple zeta from K on) with added diffuse functions, and with no counterpoise correction. Open shells are unrestricted, and so is a singlet where that lowers it. Each species has the spin that is lowest in ωB97M-V, which is the main method. ωB97M(2) is a double hybrid.", "CCSD(T)": "On restricted Hartree–Fock orbitals, in x2c-TZVPPall, plus MP2's change on going to x2c-QZVPPall with added diffuse functions. Hf to Hg instead have cc-pwCVTZ-PP and cc-pwCVQZ-PP, with core potentials. The valence is correlated, with any shells just under it, and the rest is frozen. It isn't extrapolated to a complete basis.", "thermal_terms": "An ideal gas at 1 bar, of rigid rotors with PBE0-D3(BJ)'s unscaled harmonic vibrations. The entropy of modes under about 100 cm⁻¹ is damped by Grimme's formula. Only one conformer counts, so entropies and free energies of floppy molecules are rough. All the methods share these terms, and the spin–orbit shift.", "charges_and_bond_orders": "Intrinsic charges and spin populations come from the DFT code's own form of intrinsic atomic orbitals, and bond orders are Wiberg–Mayer indices in similar orbitals.", "spin_orbit_coupling": "Only degenerate radicals' first-order lowering is counted, from their PBE0 orbitals, or for a free atom from the DFT code's built-in PBE atom."}, "check_against_measurements": "This reaction counts as unchecked, as the check had too few cases like it. On 36 measured main-group bond enthalpies (nearly all to H, halogens or alkyls, and none of them to Ga or In), ωB97M-V is off by a mean of 10 kJ/mol (3.1%), and passes the marks that were set beforehand.", "check_of_the_search": "Of 139 random reactions that were searched again, with 2.5 times the effort and other random starts, 0 of 263 species and 2 of 32 saddles came out over 4 kJ/mol lower. The largest fall in a barrier was 41 kJ/mol (13%). The reaction enthalpies moved by a mean of 0.1 kJ/mol (0.04%). That leaves out 1 whose repeat hadn't ended.", "products_less_reactants": {"enthalpy_at_298_K_kJ_per_mol": {"ωB97M-V": 276.1, "PBE0-D3(BJ)": 275.3, "r²SCAN-D4": 260.9, "ωB97M(2)": 289.9, "CCSD(T)": 284.2}, "agreement": "The 5 values agree on its sign. They span 29 kJ/mol, or 10% of ωB97M-V's.", "its_parts_kJ_per_mol": {"ωB97M-V electronic energy": 294.4, "spin–orbit shift": -10.5, "PBE0-D3(BJ) zero-point energy": -10.1, "heating to 298 K": 2.3}, "PBE0-D3(BJ)_entropy_at_298_K_J_per_mol_K": 190, "ωB97M-V_Gibbs_energy_at_1_bar_kJ_per_mol": {"298 K": 220, "500 K": 181, "700 K": 142}, "D3(BJ)_dispersion's_part_of_PBE0's_value_kJ_per_mol": 26.7}, "the_broken_bond_in_PBE0-D3(BJ)": {"ligand": "hmds", "distances_Å": {"Se–N": 1.803}, "bond_order": 1.07, "relaxed_force_constant_N_per_m": 360, "ligand's_intrinsic_charge_e": -0.13, "ligand's_Bader_charge_e": -0.27, "electronic_energy_to_part_the_unrelaxed_fragments_kJ_per_mol": 311, "their_relaxation_afterwards_kJ_per_mol": {"the rest": -7, "the ligand": -11}}, "ceilings_on_the_rate": {"method": "A rough ceiling, as no path was searched: the equilibrium constant, times the rate at which the two products would rejoin if every collision of hard spheres 5 Å across did so, and at most kT/h. A barrier to rejoining, a change of spin or the need to line up makes the real rate lower, perhaps by powers of ten. It's the forward rate alone, in the high-pressure limit, so a small molecule at a reactor's pressure can be far slower, and a surface far faster. The rates aren't checked against measurements, and an error of 10 kJ/mol changes one 8-fold at 300 °C. The methods share their entropies, whose error can be tenfold too, and isn't in the spread.", "200 °C": {"log10_of_the_rate_per_s": {"ωB97M-V": -10.8, "PBE0-D3(BJ)": -10.8, "r²SCAN-D4": -9.2, "ωB97M(2)": -12.4, "CCSD(T)": -11.7}, "spread_across_methods_in_powers_of_ten": 3.2, "in_ωB97M-V": {"set_by": "the products' parting", "ΔH_kJ_per_mol": 275, "log10_of_the_prefactor_of_exp(−ΔH/RT)_per_s": 19.5}}, "300 °C": {"log10_of_the_rate_per_s": {"ωB97M-V": -5.6, "PBE0-D3(BJ)": -5.5, "r²SCAN-D4": -4.2, "ωB97M(2)": -6.8, "CCSD(T)": -6.3}, "spread_across_methods_in_powers_of_ten": 2.6, "in_ωB97M-V": {"set_by": "the products' parting", "ΔH_kJ_per_mol": 274, "log10_of_the_prefactor_of_exp(−ΔH/RT)_per_s": 19.4}}, "400 °C": {"log10_of_the_rate_per_s": {"ωB97M-V": -1.8, "PBE0-D3(BJ)": -1.8, "r²SCAN-D4": -0.7, "ωB97M(2)": -2.9, "CCSD(T)": -2.5}, "spread_across_methods_in_powers_of_ten": 2.2, "in_ωB97M-V": {"set_by": "the products' parting", "ΔH_kJ_per_mol": 274, "log10_of_the_prefactor_of_exp(−ΔH/RT)_per_s": 19.4}}}, "species": [{"species": "SeCl(hmds)", "name": "(bis(trimethylsilyl)amido)chloroselenium", "formula": "C6H18ClNSeSi2", "spin": "singlet", "starts_relaxed": {"by the learned potential": 32, "by DFT, until clearly higher": 3}, "in_PBE0-D3(BJ)": {"bonds_to_the_centre": [{"ligand": "Cl", "count": 1, "distances_Å": {"Se–Cl": 2.212}, "bond_order": 0.81, "relaxed_force_constant_N_per_m": 188, "ligand's_intrinsic_charge_e": -0.3}, {"ligand": "hmds", "count": 1, "distances_Å": {"Se–N": 1.803}, "bond_order": 1.07, "relaxed_force_constant_N_per_m": 360, "ligand's_intrinsic_charge_e": -0.13}], "angles_degrees": {"Cl–Se–N": [104]}, "centre's_charge_e": {"intrinsic": 0.43, "Bader": 0.68}, "dipole_moment_D": 2.58, "highest_filled_level_eV": -6.3, "orbital_gap_eV": 4.53, "zero_point_energy_kJ_per_mol": 605.2, "entropy_at_298_K_J_per_mol_K": 585, "strongest_harmonic_infrared_bands_[cm⁻¹,km/mol]": [[842, 90], [865, 151], [887, 426], [920, 422], [1274, 160]], "atoms_Å": "Se 0.000 0.000 0.000; Cl -1.353 0.239 -1.733; C 2.730 -3.517 -0.356; Si 1.461 -2.420 -1.184; C 2.348 -1.026 -2.043; C 0.462 -3.385 -2.435; N 0.351 -1.768 0.039; Si -0.815 -2.683 1.016; C -0.218 -4.448 1.190; C -0.913 -1.933 2.723; C -2.487 -2.665 0.190; H 3.498 -3.791 -1.085; H 2.305 -4.438 0.039; H 3.222 -2.988 0.463; H 3.040 -1.459 -2.772; H 1.661 -0.368 -2.577; H 2.928 -0.418 -1.347; H -0.264 -2.726 -2.917; H -0.086 -4.213 -1.981; H 1.111 -3.800 -3.209; H 0.724 -4.505 1.737; H -0.096 -4.960 0.235; H -0.967 -5.001 1.763; H 0.074 -1.896 3.190; H -1.319 -0.922 2.700; H -1.562 -2.544 3.356; H -2.439 -3.118 -0.803; H -2.858 -1.646 0.071; H -3.211 -3.226 0.786"}}, {"species": "SeCl", "name": "selenium monochloride", "formula": "ClSe", "spin": "doublet", "⟨S²⟩_in_ωB97M-V": 0.753, "starts_relaxed": {"by the learned potential": 8, "by DFT, until clearly higher": 1}, "in_PBE0-D3(BJ)": {"bonds_to_the_centre": [{"ligand": "Cl", "count": 1, "distances_Å": {"Se–Cl": 2.117}, "bond_order": 1.16, "relaxed_force_constant_N_per_m": 298, "ligand's_intrinsic_charge_e": -0.13}], "centre's_charge_e": {"intrinsic": 0.13, "Bader": 0.3}, "centre's_intrinsic_spin_population": 0.89, "dipole_moment_D": 0.67, "highest_filled_level_eV": -6.81, "orbital_gap_eV": 2.36, "zero_point_energy_kJ_per_mol": 2.7, "entropy_at_298_K_J_per_mol_K": 245, "strongest_harmonic_infrared_bands_[cm⁻¹,km/mol]": [[455, 21]], "atoms_Å": "Se 0.000 0.000 0.000; Cl -0.009 -1.930 0.871"}}, {"species": "hmds", "name": "bis(trimethylsilyl)aminyl radical", "formula": "C6H18NSi2", "smiles": "C[Si](C)(C)[N][Si](C)(C)C", "spin": "doublet", "⟨S²⟩_in_ωB97M-V": 0.754}], "run_times": ["search over shapes, conformers and spins, with the learned potential OrbMol-v2, 3 runs (2 to 29 atoms): 10 to 159 s each on 4 vCPUs (AMD EPYC, Intel Xeon).", "PBE0-D3(BJ) relaxations and vibrations, in the DFT code (29 atoms): 367 s on 16 vCPUs (AMD EPYC).", "single points in four functionals, with PBE0's charges and bond orders, in the DFT code (29 atoms): 219 s on 16 vCPUs (AMD EPYC).", "PBE0-D3(BJ) relaxations and vibrations, in the DFT code (2 atoms): 38 s on 4 vCPUs (AMD EPYC).", "single points in four functionals, with PBE0's charges and bond orders, in the DFT code (2 atoms): 37 s on 4 vCPUs (AMD EPYC).", "PBE0-D3(BJ) relaxations and vibrations, in the DFT code (27 atoms): 251 s on 8 vCPUs (AMD EPYC).", "single points in four functionals, with PBE0's charges and bond orders, in the DFT code (27 atoms): 218 s on 8 vCPUs (AMD EPYC).", "CCSD(T) in a triple-zeta basis, and MP2 in a quadruple-zeta one, in the DFT code, 2 runs (27 to 29 atoms): 56 to 80 s each on one H200.", "CCSD(T) in a triple-zeta basis, and MP2 in a quadruple-zeta one, in the DFT code (2 atoms): 16 s on 4 vCPUs (AMD EPYC).", "PBE0-D3(BJ) single points of the two unrelaxed fragments, in the DFT code (27 atoms): 24 s on 8 vCPUs (AMD EPYC)."]}